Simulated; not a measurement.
{"formula": "Rb4BiNp3Te8", "space_group": "R-3m", "property": "magnetic ground state among collinear orders", "method": {"name": "r²SCAN+rVV10", "program": "dft", "known_error": "On compounds of Ce, Yb and the actinides in our tests, it told rightly whether a magnet has a net moment or is an antiferromagnet in 29 of 41, and gave moments to 30 of 43 that have no magnetic order."}, "notes": ["The moments are spins alone, and a site's is that within a sphere whose radius is about 0.4 of its atom's shortest bond.", "A label such as Te2 counts that element's sites, in the structure's order.", "The values with spin–orbit coupling rest on a further run, with no atom moved and the spins started along c. All the others leave it out. A small change in an actinide's spin doesn't show that the coupling matters little.", "A partly filled 5f shell has several states in r²SCAN, and a calculation can end in one that is up to 0.1 eV per atom above the lowest, with another gap and another ranking of the magnetic orders.", "The moments on neptunium are the spins alone, without the orbital moment, which opposes the spin and is usually as large or larger. The real moments on neptunium, and their order, may be quite different, or they may vanish.", "The ground state's two gaps alone don't show whether spin–orbit coupling has inverted the bands.", "With moments on an open 5f shell, the gap in r²SCAN+rVV10 was typically one to two thirds of HSE06's in our tests, both without spin–orbit coupling, which may narrow them.", "With spin–orbit coupling a gap in r²SCAN+rVV10 is usually too narrow, unless the bands are inverted, so it needn't be nearer the real one than the gap without."], "caution": "Some of these results are doubtful; see the notes after them.", "values": {"magnetic_order": "ferrimagnetic", "kind_of_order_is_decided_in_this_method": false, "net_moment_μB_per_formula_unit": 4.0, "magnetisation_T": 0.075, "site_moments_μB": {"Np": [3.85, -3.85], "Te2": [0.0, -0.04]}, "with_spin_orbit": {"sizes_of_spin_moments_μB": {"Np": 3.71}, "net_spin_moment_μB_per_formula_unit": 3.88}, "without_it_on_the_same_k_points": {"sizes_of_spin_moments_μB": {"Np": 3.85}, "net_spin_moment_μB_per_formula_unit": 4.0}, "list_of_orders": [{"order": "spins opposed in none of the Np–Np pairs at 4.59 Å and all at 8.86 Å", "energy_meV_per_magnetic_atom": -203}, {"order": "the ground state's order (spins opposed in 2/3 of the Np–Np pairs at 4.59 Å and 2/3 at 8.86 Å)", "energy_meV_per_magnetic_atom": -200}, {"order": "spins opposed in 2/3 of the Np–Np pairs at 4.59 Å and 1/3 at 8.86 Å", "energy_meV_per_magnetic_atom": -199}, {"order": "parallel spins", "energy_meV_per_magnetic_atom": 0}]}, "structure": {"cell": {"a": 9.214, "c": 25.284}, "sites": [["Rb", "3a", 0, 0, 0], ["Rb", "9e", 0.5, 0, 0], ["Bi", "3b", 0, 0, 0.5], ["Np", "9d", 0.5, 0, 0.5], ["Te", "6c", 0, 0, 0.2353], ["Te", "18h", 0.1668, 0.8332, 0.0979]], "relaxed_in": "r²SCAN+rVV10", "starting_structure": "a calculated one from the Alexandria database"}, "ground_state": {"method": "r²SCAN+rVV10", "program": "dft", "energy_above_hull_meV_per_atom": 3}, "notes_on_the_results": {"notes": ["By their coarse meshes of k-points, the list's energies can be several meV off.", "The magnetic order is undecided, since the states that were compared may fill their orbitals differently. The values are for the one that ends lowest. Spins are opposed in 2/3 of the Np–Np pairs at 4.61 Å.", "This is the lowest state found from four collinear starts. The list's distances and energies, per Np, are from rougher runs with fewer k-points, on the structure relaxed from parallel spins. With the two compared states relaxed and with the full k-points, this state lies 201 meV per Np below parallel spins. The order that is lowest in the list ends 201 meV per Np above this one.", "Started afresh as the opposed orders were, parallel spins lie at −203 meV per Np too, with another filling of the orbitals. So the differences from parallel spins in the list aren't couplings of the spins, and the order is in doubt."]}}